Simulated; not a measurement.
{"formula": "Sr2CuRhO5", "space_group": "Cmc2_1", "property": "Bader charges", "method": {"name": "r²SCAN+U (U = 3 eV on Cu), with Bader's analysis of the density", "program": "our DFT code", "known_error": "In our tests on over 100 crystals, our DFT code's and VASP's mean charges of an element differed by 0.01 e in the median, and by about 0.3 e at most, in perchlorates, where our DFT code's match a calculation with all the electrons."}, "notes": ["Sites are numbered by element in the order of the structure's list, and are given only where an element's atoms differ by 0.05 e or more.", "A Bader charge is not an oxidation state: in a salt it's usually smaller, and in an alloy it also counts how the atoms share the space.", "Our own script averages the atoms' charges, and gives any maximum of the density on a bond between two like atoms of a non-metal or metalloid to those atoms.", "The remaining notes are on the crystal's structure and ground state.", "r²SCAN+U can choose the wrong magnetic order, or give one to a crystal that really has none.", "Where Cu is beyond divalent, the gap and the moments can be false: r²SCAN with a U gave both to LaCuO₃, whose films are paramagnetic metals (Wang et al., arXiv:2504.07369, 2025)."], "caution": "The crystal's structure or ground state is in some doubt; see the notes after the results.", "structure": {"cell": {"a": 3.334, "b": 14.555, "c": 9.608}, "sites": [["Sr", "4a", 0, 0.1208, 0], ["Sr", "4a", 0, 0.1236, 0.4014], ["Cu", "4a", 0, 0.4611, 0.2294], ["Rh", "4a", 0, 0.2145, 0.6951], ["O", "4a", 0, 0.0736, 0.6747], ["O", "4a", 0, 0.288, 0.066], ["O", "4a", 0, 0.2916, 0.324], ["O", "4a", 0, 0.349, 0.6982], ["O", "4a", 0, 0.4956, 0.4177]], "relaxed_in": "r²SCAN+U (U = 3 eV on Cu)", "starting_structure": "a calculated one from the Alexandria database"}, "values": {"mean_charges_e": {"Sr": 1.6, "Cu": 1.07, "Rh": 1.48, "O": -1.15}, "charges_of_unlike_sites_e": {"O1": -1.13, "O2": -1.07, "O3": -1.06, "O4": -1.18, "O5": -1.3}, "mean_basin_volumes_Å3": {"Sr": 15.5, "Cu": 10.9, "Rh": 11.8, "O": 12.6}}, "ground_state": {"method": "r²SCAN+U", "program": "our DFT code", "energy_above_hull_meV_per_atom": 95, "magnetic_order": "antiferromagnetic"}, "notes_on_the_results": {"notes": ["The remaining notes are on the crystal's structure and ground state.", "In its magnetic order, a distortion strains the crystal by up to 0.3% and shifts atoms by up to 0.05 Å, which is averaged out in the structure that is given.", "The crystal has moments on Rh, which has no U, and in our tests on such compounds so narrow a gap in r²SCAN+U was typically a seventh of HSE06's.", "The ground state leaves out spin–orbit coupling, which is strong on Rh, and can change or remove the moments, and with them the order and any gap."]}, "run_times": {"this_property": ["Our DFT code, r²SCAN+U single point with Bader charges (36 atoms, 270 k-points, spin-polarised): 8.1 min on 16 vCPUs (AMD EPYC)."]}}